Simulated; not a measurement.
{"formula": "NiRu2Ir9", "space_group": "P4/mmm", "property": "a calculation that gave no result", "of": {"calculation": "a Mössbauer calculation", "settings": {"element": "Ru"}}, "method": {"name": "a Mössbauer calculation, for the crystal as relaxed in r²SCAN", "program": "dft"}, "caution": "The crystal's structure or ground state is in some doubt; see the notes after the results.", "structure": {"cell": {"a": 3.809, "c": 11.442}, "sites": [["Ni", "1a", 0, 0, 0], ["Ru", "2g", 0, 0, 0.3275], ["Ir", "1c", 0.5, 0.5, 0], ["Ir", "2e", 0, 0.5, 0.5], ["Ir", "2h", 0.5, 0.5, 0.3341], ["Ir", "4i", 0, 0.5, 0.166]], "relaxed_in": "r²SCAN", "starting_structure": "a calculated one from the Alexandria database"}, "ground_state": {"method": "r²SCAN", "program": "dft", "energy_above_hull_meV_per_atom": 14, "magnetic_order": "ferromagnetic", "kind_of_order_is_decided_in_this_method": false}, "notes_on_the_results": {"notes": ["The electrons settled in another state when they were calculated again.", "The remaining notes are on the crystal's structure and ground state.", "The magnetic order is undecided, since the lowest states are too close to rank with confidence. DFT often gives a metal weak moments that the real one lacks, so this one's may not be real."]}, "run_times": {"this_calculation": ["r²SCAN single point with electric field gradients, 2 runs (12 atoms, 1,152 k-points, spin-polarised): 7.2 to 8.5 min each on 32 vCPUs (Intel Xeon)."]}}